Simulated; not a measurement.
{"formula": "HfTiO4", "space_group": "I4_1md", "property": "relaxed structure and formation energy", "method": {"name": "r²SCAN", "program": "dft", "known_error": "On oxides and halides in our tests, it missed measured formation enthalpies by 0.07 eV per atom and volumes by 1% on average. Its competing phases and elements may have used any of our builds. Put on one zero, their energies agreed within 0.13 meV per atom in nine of ten, but about one magnetic run in fifty ended in another state."}, "notes": ["A learned potential took the relaxation's first steps, and DFT finished it. No distortion of lower symmetry was looked for, except any that an order of spins or orbitals brings, so the crystal may be unstable against one.", "The values with spin–orbit coupling rest on a further run, with no atom moved. All the others leave it out.", "The hull is built from a list of measured and predicted phases of these elements, in the same method. Most of those were relaxed by a learned potential and then loosely by DFT, which in a few left the potential's cell as it was.", "In our tests the cohesive energies of 22 transition metals missed by 0.4 eV per atom on average, and a compound carries its elements' errors in proportion.", "A label such as O1 counts that element's sites, in the structure's order.", "The formation energy is relative to hcp Hf, ω-Ti (lower in r²SCAN than its usual form) and O₂ molecules.", "The gap in r²SCAN is typically 20 to 30% too narrow, by our tests."], "values": {"formation_energy_eV_per_atom": -3.514, "energy_above_hull_meV_per_atom": 50, "cohesive_energy_eV_per_atom": 7.25, "band_gap_eV": 2.78, "gap_is_direct": false, "least_direct_gap_eV": 2.92, "density_g_per_cm3": 7.0, "volume_Å3_per_atom": 11.48, "magnetic_order": "none", "formation_energy_with_spin_orbit_eV_per_atom": -3.512, "band_gap_with_spin_orbit_eV": 2.77, "least_direct_gap_with_spin_orbit_eV": 2.92, "dimensions_of_bonding": 3, "is_polar": true, "nearest_neighbours_Å": {"Ti–O": 1.94, "Hf–O": 2.06}, "neighbours": {"Hf": "6 O (2 at 2.06, 2 at 2.08 and 2 at 2.09 Å) [HfO₆ octahedron, angles 76 to 103°]", "Ti": "6 O (2 at 1.94, 2 at 1.97 and 2 at 2.03 Å) [TiO₆ octahedron, angles 83 to 97°]", "O1": "1 Ti at 1.94 Å and 2 Hf at 2.06 and 2.08 Å", "O2": "2 Ti at 1.97 and 2.03 Å and 1 Hf at 2.09 Å"}, "shortest_distances_of_other_pairs_Å": {"Hf–Ti": 3.09, "Hf–Hf": 3.68, "Ti–Ti": 3.68}, "lowest_mixture_of_other_formulas": [{"formula": "HfO2", "space_group": "P2_1/c", "share_of_atoms": 0.5, "formation_energy_eV_per_atom": -3.802, "structure_is_from": "the Materials Project"}, {"formula": "TiO2", "space_group": "I4_1/amd", "share_of_atoms": 0.5, "formation_energy_eV_per_atom": -3.326, "structure_is_from": "the Materials Project"}], "energy_above_that_mixture_meV_per_atom": 50}, "measured": ["Measured on HfTiO4 (Pbcn): density 7.21 g/cm³.", "Measured on HfTiO4 (orthorhombic alpha-PbO2 type, disordered, Pbcn): formation enthalpy -2034 kJ/mol (powder, 298 K, oxide-melt solution calorimetry with tabulated oxide enthalpies).", "Measured on HfTiO4 (orthorhombic, Pbcn): optical gap 3.42 eV (film, annealed, indirect allowed transition, XPS Hf:Ti 0.38:0.62, optical absorption)."], "structure": {"cell": {"a": 6.678, "c": 6.177}, "sites": [["Hf", "4a", 0, 0, 0], ["Ti", "4a", 0, 0, 0.4995], ["O", "8b", 0, 0.1923, 0.2641], ["O", "8b", 0, 0.1966, 0.7374]], "relaxed_in": "r²SCAN", "before_relaxation": {"source": "a calculated one from the Alexandria database", "space_group": "I4_1md", "cell": {"a": 6.734, "c": 6.2}, "sites": [["Hf", "4a", 0, 0, 0], ["Ti", "4a", 0, 0, 0.4996], ["O", "8b", 0, 0.1927, 0.2623], ["O", "8b", 0, 0.1957, 0.7372]]}}, "notes_on_the_results": {"notes": ["Through its 6 O, Hf shares edges with 2 Ti, and corners with 4 Hf (Hf–O–Hf 126°) and 4 Ti. Through its 6 O, Ti shares edges with 2 Hf, and corners with 4 Hf and 4 Ti (Ti–O–Ti 134°).", "Another structure of this formula, one from the Materials Project in space group P1, lies 21 meV per atom below the crystal. That structure has a formation energy of −3.535 eV per atom and 11.2 Å³ per atom, and is listed with 24 atoms in its primitive cell. On its own mesh of k-points, that structure's gap is 3.4 eV in r²SCAN.", "The TiO₂ in the mixture lies 14 meV per atom below its usual form, which is in space group P4_2/mnm (COD 9001681).", "No moments survive from a start with parallel spins.", "The band gap is indirect, from Γ to a point near k = (0.44, 0.44, 0). The least direct gap lies at Γ. Here k is in the reciprocal axes of the conventional cell."]}, "run_times": {"relaxation_and_ground_state": ["The learned potential PET-MAD, first guess at the structure, which DFT may not use (12 atoms): 19 s on 4 vCPUs (Intel Xeon).", "r²SCAN single point, 3 runs (12 atoms): from 6 s (45 k-points) to 12 s (256 k-points) on 4 vCPUs (AMD EPYC), summing to 25 s.", "r²SCAN relaxation (12 atoms, 4×4×4 k-mesh, 5 steps): 12 s on 4 vCPUs (AMD EPYC).", "r²SCAN single point with band energies, 3 runs (12 atoms, 4×4×4 k-mesh): from 8 s (bands at 8 k-points) to 13 s (bands at 50 k-points) on 4 vCPUs (AMD EPYC), summing to 29 s.", "r²SCAN+SOC single point with band energies (12 atoms, 45 k-points, bands at 10 k-points): 19 s on 4 vCPUs (AMD EPYC).", "Together these used 6.9 vCPU-minutes."]}}